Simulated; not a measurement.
{"formula": "Pd2ZnAl", "space_group": "P4/mmm", "property": "relaxed structure and formation energy", "method": {"name": "r²SCAN", "program": "dft", "known_error": "On alloys and other crystals with few anions or none in our tests, it missed measured formation enthalpies by 0.05 eV per atom and volumes by 1.5% on average. Its competing phases and elements may have used any of our builds. Put on one zero, their energies agreed within 0.13 meV per atom in nine of ten, but about one magnetic run in fifty ended in another state."}, "notes": ["A learned potential took the relaxation's first steps, and DFT finished it. No distortion of lower symmetry was looked for, except any that an order of spins or orbitals brings, so the crystal may be unstable against one.", "The hull is built from a list of measured and predicted phases of these elements, in the same method. Most of those were relaxed by a learned potential and then loosely by DFT, which in a few left the potential's cell as it was.", "In our tests the cohesive energies of 22 transition metals missed by 0.4 eV per atom on average, and a compound carries its elements' errors in proportion.", "The states at the Fermi level are averaged over about 0.1 eV.", "The formation energy is relative to fcc Pd (ferromagnetic in r²SCAN, unlike the real metal; the moments lower that metal by about 10 meV per Pd atom), hcp Zn and fcc Al."], "structure": {"cell": {"a": 3.019, "c": 6.172}, "sites": [["Pd", "2g", 0, 0, 0.2574], ["Zn", "1c", 0.5, 0.5, 0], ["Al", "1d", 0.5, 0.5, 0.5]], "relaxed_in": "r²SCAN", "before_relaxation": {"source": "a calculated one from the Alexandria database", "space_group": "P4/mmm", "cell": {"a": 2.974, "c": 6.563}, "sites": [["Pd", "2g", 0, 0, 0.2618], ["Zn", "1c", 0.5, 0.5, 0], ["Al", "1d", 0.5, 0.5, 0.5]]}}, "values": {"formation_energy_eV_per_atom": -0.754, "energy_above_hull_meV_per_atom": 7, "cohesive_energy_eV_per_atom": 4.07, "band_gap_eV": 0.0, "states_at_fermi_level_per_eV_per_atom": 0.34, "unenhanced_sommerfeld_coefficient_mJ_per_K2_per_mol_of_atoms": 0.81, "density_g_per_cm3": 9.01, "volume_Å3_per_atom": 14.06, "magnetic_order": "none", "dimensions_of_bonding": 3, "is_polar": false, "nearest_neighbours_Å": {"Pd–Al": 2.61, "Pd–Zn": 2.66}, "neighbours": {"Pd": "4 Al at 2.61 Å, 4 Zn at 2.66 Å and 5 Pd (1 at 2.99 and 4 at 3.02 Å)", "Zn": "8 Pd at 2.66 Å, 4 Zn at 3.02 Å and 2 Al at 3.09 Å", "Al": "8 Pd at 2.61 Å, 4 Al at 3.02 Å and 2 Zn at 3.09 Å"}, "lowest_mixture_of_other_formulas": [{"formula": "PdAl", "space_group": "P2_13", "share_of_atoms": 0.5, "formation_energy_eV_per_atom": -0.926, "structure_is_from": "the Materials Project"}, {"formula": "PdZn", "space_group": "P4/mmm", "share_of_atoms": 0.5, "formation_energy_eV_per_atom": -0.596, "structure_is_from": "the Materials Project"}], "energy_above_that_mixture_meV_per_atom": 7}, "notes_on_the_results": {"notes": ["Another structure of this formula, one built by analogy with a form of MgPd₂Al, in space group Fm-3m, lies 6 meV per atom above the crystal.", "No lower state came from starting with parallel spins."]}, "run_times": {"relaxation_and_ground_state": ["The learned potential PET-MAD, first guess at the structure, which DFT may not use (4 atoms): 16 s on 4 vCPUs (AMD EPYC).", "r²SCAN single point, 4 runs (4 atoms): from 5 s (192 k-points, spin-polarised) to 7 s (512 k-points, spin-polarised, light settings) on 4 vCPUs (AMD EPYC), summing to 24 s.", "r²SCAN relaxation (4 atoms, 648 k-points, 13 steps): 20 s on 4 vCPUs (AMD EPYC).", "r²SCAN relaxation (4 atoms, 3,600 k-points, 9 steps): 14 s on 16 vCPUs (AMD EPYC).", "r²SCAN single point with band energies (4 atoms, 810 k-points, bands at 337 k-points): 7 s on 4 vCPUs (AMD EPYC).", "Together these used 8.2 vCPU-minutes."]}}